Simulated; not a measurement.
{"formula": "Ti2Zn17", "space_group": "R-3m", "property": "orbital make-up of the electronic states", "method": {"name": "r²SCAN, with Löwdin's projections of the states", "program": "our DFT code", "known_error": "In our tests on 61 crystals, our DFT code and VASP agreed within 0.05 eV on a centre and 1 point on a share nine times in ten, but another choice of orbitals often changes a share by 10 to 60% of itself, and typically moves a centre by 0.1 eV, or by 0.3 for an early metal's d and 0.7 for a metal's p."}, "notes": ["Our DFT code projects the states on free atoms' orbitals, made orthogonal by Löwdin's method, and our own script averages over energy, so counts and shares are approximate.", "A shell's centre is the mean energy of the middle 80% of its filled states, over all its element's atoms, and its marks are the means around their 10% and 90% points. Its count includes its share of the bonds, so a formally empty shell has one too.", "In our tests against measurement (in arXiv:1505.05245 and arXiv:2007.11150), r²SCAN put the d states of Zn and Cd 1.6 to 3.2 eV too high.", "Energies are from the Fermi level, and states are counted down to −17 eV. A shell may have gaps between its marks, so its centre is a mean and needn't be a level. Weight in a distant band can pull a mark far out, and the centre too.", "Densities of states are of both spins, and are converged to about 5%, except beside narrow peaks and in dips. Those at the Fermi level are averaged over about 0.1 eV, so beside a steep edge they take in its tail.", "The rest of the states lies in shells that aren't named, such as most elements' outer s, or in no orbital, as between the atoms. Most metals' empty p shells aren't projected on, so their neighbours' counts and shares take in part of that weight.", "The remaining notes are on the crystal's structure and ground state.", "r²SCAN can give a metal moments that are too large, or that the real one lacks, and can choose the wrong order."], "structure": {"cell": {"a": 8.614, "c": 12.765}, "sites": [["Ti", "6c", 0, 0, 0.3273], ["Zn", "6c", 0, 0, 0.1011], ["Zn", "9d", 0.5, 0, 0.5], ["Zn", "18f", 0.3087, 0, 0], ["Zn", "18h", 0.1607, 0.8393, 0.4849]], "relaxed_in": "r²SCAN", "starting_structure": "a calculated one from the Alexandria database"}, "values": {"filled_shells": {"Ti 3d": {"electrons_per_atom": 3.3, "centre_eV": -1.25, "lower_mark_eV": -4.3, "upper_mark_eV": -0.2}, "Zn 3d": {"electrons_per_atom": 10.0, "centre_eV": -8.0, "lower_mark_eV": -8.8, "upper_mark_eV": -7.3}}, "states_at_the_fermi_level_per_eV_per_atom": 0.32, "mean_states_per_eV_per_atom_in_ranges_from_the_fermi_level": {"−1.5 to 0 eV": 0.35, "−0.3 to 0 eV": 0.33, "0 to 0.3 eV": 0.2, "0 to 1.5 eV": 0.38}, "shares_at_the_fermi_level_percent": {"Ti 3d": 62, "Zn 3d": 2, "the rest": 36}, "states_at_the_fermi_level_per_eV_per_atom_of_its_element": {"Ti 3d": 1.9, "Zn 3d": 0.006}}, "ground_state": {"method": "r²SCAN", "program": "our DFT code", "energy_above_hull_meV_per_atom": 38, "magnetic_order": "antiferromagnetic"}, "notes_on_the_results": {"notes": ["Within 1.5 eV of the Fermi level the density of states, per eV and atom and averaged over about 0.1 eV, is highest (0.71) at +1.10 eV. Within 1.5 eV of the Fermi level it is lowest (0.16) at +0.25 eV."]}, "run_times": {"this_property": ["Our DFT code, r²SCAN single point with density of states (38 atoms, 5×5×5 k-mesh, 9×9×9 k-mesh for the density of states, spin-polarised): 6.2 min on 16 vCPUs (Intel Xeon)."]}}